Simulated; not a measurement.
{"formula": "Sr2PdIrO6", "space_group": "C2/m", "property": "surface energy and band edges", "of": {"face": "(1 0 0)", "termination": "Sr, with O at 0.97 Å beneath it as cut"}, "method": {"name": "r²SCAN on a slab, with HSE06 for the band edges that are marked so", "program": "dft", "known_error": "Magnets with a gap are untested, and on ten faces of other crystals ionisation energies were on average 0.8 eV too low in r²SCAN and 0.4 eV off in HSE06, and up to 1.7 and 1.1 too low."}, "notes": ["The slab was started in the crystal's magnetic order, and no other was tried at the face.", "The moments are sizes, for each element's outermost atoms, however deep those lie. Each is within a sphere whose radius is about 0.4 of its atom's shortest bond, so a change in that bond at the face changes the value by that alone.", "The cut isn't flat, but goes round some atoms.", "The cut breaks 29.4 Sr–O (2.53 to 2.79 Å) bonds per nm², for the two new faces together.", "The slab's atoms weren't shaken in DFT, so any distortion that orders the orbitals at the face may have been missed. In our tests with a U on six faces whose ions have a choice of orbitals, shaking lowered two surface energies, by 12 and 23%.", "The slab is bare and stoichiometric. A learned potential (PET-OMat) chose its cut and starting positions, from which r²SCAN relaxed it, with its middle held. A reconstruction may have been missed.", "The remaining notes are on the crystal's structure and ground state.", "With spin–orbit coupling a gap in r²SCAN is usually too narrow, so it needn't be nearer the real one than the gap without.", "The magnetic orders were compared without spin–orbit coupling, which is strong on Ir, and can change which is lowest.", "r²SCAN can choose the wrong magnetic order, or give one to a crystal that really has none."], "caution": "Some of these results are doubtful; see the notes after them.", "values": {"surface_energy_J_per_m2": 1.38, "ionisation_energy_eV": 1.57, "electron_affinity_eV": 1.02, "ionisation_energy_hse06_eV": 2.36, "electron_affinity_hse06_eV": 0.63, "gap_at_face_eV": 0.54, "tensile_surface_stress_averaged_over_directions_N_per_m": -1.0, "outer_atoms_move_out_from_slab_middle_A": {"Sr": -0.53}, "moment_within_spheres_of_topmost_atoms_μB": {"O": 0.28, "Ir": 1.01}, "their_moment_within_spheres_in_the_crystal_μB": {"O": 0.31, "Ir": 1.03}}, "structure": {"cell": {"a": 10.557, "b": 5.388, "c": 5.042, "beta": 109.39}, "sites": [["Sr", "4i", 0.2284, 0, 0.7118], ["Pd", "2a", 0, 0, 0], ["Ir", "2d", 0, 0.5, 0.5], ["O", "4i", 0.326, 0, 0.2273], ["O", "8j", 0.0723, 0.2485, 0.3083]], "relaxed_in": "r²SCAN", "starting_structure": "a calculated one from the Alexandria database", "slab": {"atoms": 100, "thickness_A": 24.9, "surface_cell": {"a": 5.39, "b": 10.08, "gamma": 90.0}}}, "ground_state": {"method": "r²SCAN", "program": "dft", "energy_above_hull_meV_per_atom": 29, "magnetic_order": "antiferromagnetic"}, "notes_on_the_results": {"notes": ["The ionisation energy lies outside the usual range, so it may be wrong.", "The values leave out spin–orbit coupling, which takes the crystal's gap from 0.54 to 0.41 eV, and can move both band edges.", "Another cut of this face gives 1.24 J/m².", "The remaining notes are on the crystal's structure and ground state.", "Without a U, the gap in r²SCAN of a compound with moments on an open d shell can be several times too narrow."]}, "run_times": {"this_property": ["The learned potential PET-OMat, first guess at the structure, which DFT may not use (20 atoms): 16 s on 4 vCPUs (AMD EPYC).", "The learned potential PET-OMat, screening and relaxations of candidate slabs, 4 runs: from 73 s (at most 96 atoms, 1 face) to 7.8 min (at most 96 atoms, 11 faces) on 16 vCPUs (AMD EPYC), summing to 18 min.", "r²SCAN relaxation in a fixed cell, 12 runs (spin-polarised, cell with vacuum): from 80 s (60 atoms, 15 k-points, 6 steps) to 8.6 min (100 atoms, 28 k-points, 6 steps) on 16 vCPUs, summing to 46 min.", "r²SCAN single point, 21 runs (spin-polarised): from 21 s (20 atoms, 120 k-points) to 12 min (100 atoms, 66 k-points, cell with vacuum) on 16 vCPUs, summing to 62 min.", "r²SCAN single point with band energies, 5 runs (spin-polarised): from 13 s (20 atoms, 81 k-points, bands at 1 k-point) to 8.3 min (100 atoms, 66 k-points, bands at 18 k-points, cell with vacuum) on 16 vCPUs, summing to 23 min.", "r²SCAN single point with band energies (20 atoms, 24 k-points, bands at 1 k-point, spin-polarised): 25 s on 4 vCPUs (AMD EPYC).", "HSE06 single point with band energies (20 atoms, 24 k-points, bands at 3 k-points, spin-polarised): 56 s on 16 vCPUs (AMD EPYC).", "HSE06 single point, 5 runs (spin-polarised, cell with vacuum): from 4.6 min (60 atoms, 6 k-points) to 17 min (80 atoms, 6 k-points) on 16 vCPUs, summing to 50 min.", "Together these used 54 vCPU-hours.", "These runs were for 5 cuts of its faces together."]}}